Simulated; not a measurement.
{"series": "Guests making the same hops into vacancies of amorphous TiN, in which only the guest changes", "guest": "Mg", "host": "amorphous TiN", "what": "One Mg atom on a site of Ti, hopping into a vacancy of that site's element beside it. A real glass needn't diffuse by vacancies, which can close up, above all when it's warm.", "method": "Plane-wave PAW DFT in our DFT code, in neutral cells at the host's own lattice, with a Gaussian smearing of 0.1 eV and no vibrational terms. r²SCAN relaxed the atoms to about 0.025 eV/Å, and ran climbing-image elastic bands to 0.06, at the one k-point (¼, ¼, ¼) and without the program's default test that a top has only one unstable direction. Its energies are single points with a search for lower electronic states, on a shifted 2×2×2 mesh, with a smooth cutoff centred on 510 eV, and are extrapolated to no smearing. PBEsol and RPBE have the same structures, scaled to the host's volume in that functional, with no relaxation or search of their own, so a very low barrier can come out negative. They start from r²SCAN's state, or for a foreign guest from V to Ni afresh, with a moment on it.", "search": "The learned potential PET-MAD-S 1.6 tried 16 random vacancies, each with up to three of its nearest like atoms. 15 stayed open at both ends of a hop with a barrier, and each took its easiest such hop. r²SCAN ran 8 of them for the host's own atom, and these are among those that it confirmed. So they aren't a fair sample of all its sites, and probably favour that atom over a guest. A guest starts from that atom's band. The potential also relaxed three bowed paths for it, and r²SCAN ran the lowest that went another way, if that was about as low. Other neighbours' hops, and the vacancy's way back round the guest, weren't tried.", "definitions": "The substitution energy is that of exchanging a host atom for the guest, with both elements as reservoirs. It and the binding count from any lower state to which the host relaxed once its atom was put back (host_settled_by_eV). A vacancy's formation energy is against its own element too. The binding is positive where the guest makes the vacancy cheaper to form. The barrier is the path's top over its start. The activation over the host's own atom is the guest's barrier, less that atom's on the same hop and less the binding. An element's reference is its crystal, relaxed in each functional: hexagonal close-packed Mg; hexagonal close-packed Ti. A rate is (kT/h) exp(−barrier/kT), with that prefactor assumed, for a guest that is already at the start. It ignores the hop back, and so is no rate of diffusion. Neighbours lie within 0.45 Å of the sum of the two covalent radii. Charges and volumes are Bader's, and are null where the program warned of unstable basins at or beside the guest, and for Be, whose charges proved erratic. Moments are Hirshfeld's, and in a host that is otherwise no magnet a small one on the cell alone may be an artefact. atoms_near lists those within 3.6 Å of the guest, by their x, y and z from it in Å. band is at the one k-point, and gives each image's distance of the guest from its start in Å, and its energy in eV. Of the other bands, an unfinished one was usually stopped as too high, so its top is no saddle, and one to no well ends under 0.05 eV below its top. band's_warnings are the program's own codes. estimated_change_at_a_relaxed_volume_eV comes from the pressures and the bulk modulus, and isn't included in any value.", "lab_check": "This sort of host hasn't been checked. In metallic glasses, changes between guests in the main method's mean activation over the host's own atom missed those in measured activation energies of diffusion by 105% of their size.", "known_errors": "Sites differ, and one guest's barriers in one host scatter by a median 60% of their mean. A missed path leaves a barrier too high. Twice as many bowed paths from another seed moved 48 barriers by a mean of 0.000 eV (0.0% of their mean size). Going from the one k-point to the mesh moved 1309 barriers of voids and vacancies by a mean of 0.05 eV (5% of their mean size), and a 3×3×3 mesh then moved 16 voids' barriers by a mean of 0.02 eV (1% of their mean size). VASP's r²SCAN, on the same structures, differed from 23 barriers by a mean of 0.005 eV (0.5% of their mean size). The test of a top's order left 13 voids' barriers unchanged, 12 of them in metallic glasses. Three more, in trial cells of nitrides, gave no comparison, as the repeat found a lower start. No larger cell was tried.", "the_host": {"cells": "2 periodic cells with no surface, chosen from four or five for a low energy and no strong Bragg peak, though so small a cell can be partly ordered or demixed. Learned potentials quenched them from the melt (PET-MAD-S 1.6 at about 700 and 2000 K/ps), with springs to keep hot anions from pairing. The learned PET-MAD-S 1.6 annealed each briefly and kept whichever of 340 or more local disturbances, swaps of unlike atoms among them, lowered it, and r²SCAN relaxed it to about zero stress. Such a glass can still settle further, and a deposited film can be more porous, less pure or crystalline.", "atoms_in_a_cell": {"N": 60, "Ti": 60}, "in_r²SCAN_without_spin": {"density_g_cm3": 4.77, "one_cell's_rough_bulk_modulus_GPa": 200, "states_at_the_Fermi_level_per_eV_and_atom": 0.4, "mean_Bader_charges_e": {"N": -1.73, "Ti": 1.73}}}, "over_the_hops": {"on_Ti_sites": {"substitution_energy_eV": {"count": 4, "mean": {"r²SCAN": 1.32, "PBEsol": 1.58, "RPBE": 1.28}, "r²SCAN's_range": [1.25, 1.4], "r²SCAN's_standard_error": 0.03, "methods'_agreement_beyond_0.05_eV": {"on_each_member's_sign": {"agree": 4, "disagree": 0}, "on_each_pair's_order": {"agree": 2, "disagree": 0, "too_close_to_tell": 4}}}, "binding_to_the_vacancy_eV": {"count": 4, "mean": {"r²SCAN": 0.07, "PBEsol": 0.09, "RPBE": 0.09}, "r²SCAN's_range": [-0.21, 0.3], "r²SCAN's_standard_error": 0.11, "methods'_agreement_beyond_0.05_eV": {"on_each_member's_sign": {"agree": 3, "disagree": 0, "too_close_to_tell": 1}, "on_each_pair's_order": {"agree": 5, "disagree": 0, "too_close_to_tell": 1}}}, "barrier_eV": {"count": 4, "mean": {"r²SCAN": 0.51, "PBEsol": 0.58, "RPBE": 0.45}, "r²SCAN's_range": [0.21, 1.03], "r²SCAN's_standard_error": 0.18, "methods'_agreement_beyond_0.05_eV": {"on_each_member's_sign": {"agree": 4, "disagree": 0}, "on_each_pair's_order": {"agree": 5, "disagree": 0, "too_close_to_tell": 1}}}, "activation_over_the_host's_own_atom_eV": {"count": 4, "mean": {"r²SCAN": -0.89, "PBEsol": -0.9, "RPBE": -0.8}, "r²SCAN's_range": [-1.14, -0.71], "r²SCAN's_standard_error": 0.1, "methods'_agreement_beyond_0.05_eV": {"on_each_member's_sign": {"agree": 4, "disagree": 0}, "on_each_pair's_order": {"agree": 5, "disagree": 0, "too_close_to_tell": 1}}}}}, "hops": [{"hop": 1, "cell": 1, "between_sites_of": "Ti", "barrier_eV": {"r²SCAN": 0.39, "PBEsol": 0.39, "RPBE": 0.34}, "end_over_start_eV": {"r²SCAN": 0.16, "PBEsol": 0.15, "RPBE": 0.13}, "substitution_energy_eV": {"r²SCAN": 1.25, "PBEsol": 1.51, "RPBE": 1.21}, "binding_to_the_vacancy_eV": {"r²SCAN": 0.16, "PBEsol": 0.22, "RPBE": 0.19}, "activation_over_the_host's_own_atom_eV": {"r²SCAN": -0.71, "PBEsol": -0.78, "RPBE": -0.66}, "barrier_of_the_host's_own_atom_eV": {"r²SCAN": 0.94, "PBEsol": 0.95, "RPBE": 0.81}, "barrier_in_VASP_on_the_same_structures_eV": {"r²SCAN": 0.4}, "log10_of_the_hop's_rate_per_s": {"100 °C": {"r²SCAN": 7.6, "PBEsol": 7.6, "RPBE": 8.3, "spread": 0.7}, "400 °C": {"r²SCAN": 10.2, "PBEsol": 10.2, "RPBE": 10.6, "spread": 0.4}}, "in_r²SCAN": {"with_no_vacancy": {"distance_from_the_site_Å": 0.1, "neighbours": {"N": {"count": 6, "shortest_Å": 2.04, "mean_Å": 2.27}, "Ti": {"count": 8, "shortest_Å": 2.65, "mean_Å": 3.01}}, "charge_e": 1.71, "volume_Å³": 4.9, "moment_μB": 0.0}, "at_the_start": {"neighbours": {"N": {"count": 4, "shortest_Å": 2.05, "mean_Å": 2.12}, "Ti": {"count": 8, "shortest_Å": 2.67, "mean_Å": 3.1}}, "charge_e": 1.72, "volume_Å³": 5.1, "moment_μB": 0.0, "atoms_near": "N 1.10 -0.61 -1.61; N -0.15 2.07 -0.33; N -2.15 -0.14 0.09; N 1.37 -0.75 1.50; N -0.68 -2.47 0.27; Ti -1.87 1.71 0.85; N -0.38 1.44 2.45; Ti 2.76 -0.87 -0.07; Ti 0.09 -2.48 -1.52; Ti 0.25 -0.35 3.11; Ti 1.06 -2.72 1.22; Ti 2.24 0.97 -2.20; N 3.09 1.16 -0.22; Ti -2.52 -2.15 -0.50; Ti 0.40 3.03 1.39; N 2.20 -2.78 -0.42"}, "at_the_top": {"neighbours": {"N": {"count": 3, "shortest_Å": 1.95, "mean_Å": 2.0}, "Ti": {"count": 7, "shortest_Å": 2.68, "mean_Å": 3.12}}, "charge_e": 1.7, "volume_Å³": 5.4, "moment_μB": 0.0}, "moving_most_across_the_top": "the guest", "at_the_end": {"neighbours": {"N": {"count": 4, "shortest_Å": 2.0, "mean_Å": 2.09}, "Ti": {"count": 8, "shortest_Å": 2.77, "mean_Å": 3.08}}, "charge_e": 1.69, "volume_Å³": 5.2, "moment_μB": 0.0}, "jump_Å": 1.49, "neighbours_left_behind": 5, "other_atoms_that_moved_over_1_Å": [], "band": [[0.0, 0.0], [0.2, 0.08], [0.5, 0.29], [0.8, 0.4], [1.1, 0.3], [1.3, 0.22], [1.5, 0.17]], "moved_with_spin": false, "rise_in_the_cell's_pressure_from_start_to_top_GPa": 0.32, "estimated_change_at_a_relaxed_volume_eV": {"barrier": 0.0}}}, {"hop": 2, "cell": 1, "between_sites_of": "Ti", "barrier_eV": {"r²SCAN": 0.21, "PBEsol": 0.3, "RPBE": 0.12}, "end_over_start_eV": {"r²SCAN": 0.05, "PBEsol": 0.12, "RPBE": -0.01}, "substitution_energy_eV": {"r²SCAN": 1.4, "PBEsol": 1.65, "RPBE": 1.3}, "binding_to_the_vacancy_eV": {"r²SCAN": 0.3, "PBEsol": 0.35, "RPBE": 0.32}, "activation_over_the_host's_own_atom_eV": {"r²SCAN": -1.14, "PBEsol": -1.19, "RPBE": -1.0}, "barrier_of_the_host's_own_atom_eV": {"r²SCAN": 1.05, "PBEsol": 1.15, "RPBE": 0.8}, "vacancy's_formation_energy_with_no_guest_eV": {"r²SCAN": 2.95, "PBEsol": 3.41, "RPBE": 2.58}, "log10_of_the_hop's_rate_per_s": {"100 °C": {"r²SCAN": 10.1, "PBEsol": 8.8, "RPBE": 11.2, "spread": 2.4}, "400 °C": {"r²SCAN": 11.6, "PBEsol": 10.9, "RPBE": 12.2, "spread": 1.3}}, "in_r²SCAN": {"with_no_vacancy": {"distance_from_the_site_Å": 0.2, "neighbours": {"N": {"count": 5, "shortest_Å": 2.08, "mean_Å": 2.21}, "Ti": {"count": 9, "shortest_Å": 2.83, "mean_Å": 3.1}}, "charge_e": 1.7, "volume_Å³": 5.1, "moment_μB": 0.0, "cell's_moment_μB": 0.1}, "at_the_start": {"neighbours": {"N": {"count": 5, "shortest_Å": 2.06, "mean_Å": 2.26}, "Ti": {"count": 7, "shortest_Å": 2.94, "mean_Å": 3.15}}, "charge_e": 1.71, "volume_Å³": 5.5, "moment_μB": 0.0, "atoms_near": "N 1.59 1.17 -0.62; N 0.06 -1.43 -1.56; N -1.34 1.43 0.98; N 0.91 -1.67 1.54; N -1.87 -1.50 0.67; Ti -0.20 -2.93 -0.01; Ti -2.73 0.16 1.23; Ti -0.37 1.27 2.75; Ti 0.61 -0.01 -3.01; Ti -0.97 -1.80 2.38; Ti 2.69 1.71 1.21; N -1.07 1.26 -3.02; Ti 2.81 -1.83 0.83; Ti 3.25 0.32 -1.20; Ti -1.63 -2.06 -2.42"}, "at_the_top": {"neighbours": {"N": {"count": 3, "shortest_Å": 1.97, "mean_Å": 2.0}, "Ti": {"count": 7, "shortest_Å": 2.94, "mean_Å": 3.21}}, "charge_e": 1.7, "volume_Å³": 5.9, "moment_μB": 0.0, "atoms_near": "N 1.97 -0.06 -0.05; N -1.13 0.24 1.61; N -0.60 -0.02 -1.97; Ti 0.98 -1.37 -2.41; N 0.38 -2.81 -1.02; Ti -2.48 -0.35 -1.67; Ti 2.53 1.86 -0.32; Ti -2.43 -1.13 1.82; N 1.01 2.57 -1.71; N -1.03 3.03 0.68; Ti -0.08 -0.02 3.32; Ti 0.32 1.42 -3.03; Ti -1.66 2.07 2.22; N -1.65 -2.82 1.25; Ti 3.00 0.35 1.83"}, "moving_most_across_the_top": "the guest", "at_the_end": {"neighbours": {"N": {"count": 4, "shortest_Å": 2.07, "mean_Å": 2.15}, "Ti": {"count": 7, "shortest_Å": 2.82, "mean_Å": 3.15}}, "charge_e": 1.71, "volume_Å³": 5.4, "moment_μB": 0.0}, "jump_Å": 2.16, "neighbours_left_behind": 9, "other_atoms_that_moved_over_1_Å": [], "band": [[0.0, 0.0], [0.2, 0.04], [0.5, 0.03], [0.7, 0.01], [1.0, 0.14], [1.4, 0.23], [1.9, 0.14], [2.2, 0.09]], "moved_with_spin": false, "rise_in_the_cell's_pressure_from_start_to_top_GPa": 0.99, "estimated_change_at_a_relaxed_volume_eV": {"barrier": -0.04}}}, {"hop": 3, "cell": 2, "between_sites_of": "Ti", "barrier_eV": {"r²SCAN": 1.03, "PBEsol": 1.15, "RPBE": 0.92}, "end_over_start_eV": {"r²SCAN": 0.16, "PBEsol": 0.29, "RPBE": 0.12}, "substitution_energy_eV": {"r²SCAN": 1.32, "PBEsol": 1.67, "RPBE": 1.3}, "binding_to_the_vacancy_eV": {"r²SCAN": -0.21, "PBEsol": -0.13, "RPBE": -0.13}, "activation_over_the_host's_own_atom_eV": {"r²SCAN": -0.95, "PBEsol": -0.97, "RPBE": -0.87}, "barrier_of_the_host's_own_atom_eV": {"r²SCAN": 2.2, "PBEsol": 2.25, "RPBE": 1.92}, "vacancy's_formation_energy_with_no_guest_eV": {"r²SCAN": 2.98, "PBEsol": 3.53, "RPBE": 2.64}, "log10_of_the_hop's_rate_per_s": {"100 °C": {"r²SCAN": -1.1, "PBEsol": -2.6, "RPBE": 0.4, "spread": 3.0}, "400 °C": {"r²SCAN": 5.4, "PBEsol": 4.5, "RPBE": 6.2, "spread": 1.7}}, "in_r²SCAN": {"with_no_vacancy": {"distance_from_the_site_Å": 0.2, "neighbours": {"N": {"count": 5, "shortest_Å": 2.03, "mean_Å": 2.12}, "Ti": {"count": 10, "shortest_Å": 2.65, "mean_Å": 3.13}}, "charge_e": 1.71, "volume_Å³": 4.8, "moment_μB": 0.0}, "at_the_start": {"neighbours": {"N": {"count": 5, "shortest_Å": 2.06, "mean_Å": 2.13}, "Ti": {"count": 9, "shortest_Å": 3.05, "mean_Å": 3.21}}, "charge_e": 1.72, "volume_Å³": 4.9, "moment_μB": 0.0}, "at_the_top": {"neighbours": {"N": {"count": 3, "shortest_Å": 1.93, "mean_Å": 1.94}, "Ti": {"count": 6, "shortest_Å": 2.82, "mean_Å": 3.06}}, "charge_e": 1.71, "volume_Å³": 5.5, "moment_μB": 0.0, "cell's_moment_μB": 0.5}, "moving_most_across_the_top": "the guest", "at_the_end": {"neighbours": {"N": {"count": 6, "shortest_Å": 2.09, "mean_Å": 2.18}, "Ti": {"count": 9, "shortest_Å": 2.86, "mean_Å": 3.06}}, "charge_e": 1.72, "volume_Å³": 4.6, "moment_μB": 0.0, "cell's_moment_μB": 0.6}, "jump_Å": 2.24, "neighbours_left_behind": 8, "other_atoms_that_moved_over_1_Å": [], "band": [[0.0, 0.0], [0.0, 0.11], [0.1, 0.09], [0.2, 0.15], [0.6, 0.62], [1.1, 1.08], [1.9, 0.48], [2.2, 0.21]], "moved_with_spin": false, "rise_in_the_cell's_pressure_from_start_to_top_GPa": 1.17, "estimated_change_at_a_relaxed_volume_eV": {"barrier": -0.03}}}, {"hop": 4, "cell": 2, "between_sites_of": "Ti", "barrier_eV": {"r²SCAN": 0.42, "PBEsol": 0.47, "RPBE": 0.39}, "end_over_start_eV": {"r²SCAN": -0.21, "PBEsol": -0.19, "RPBE": -0.21}, "substitution_energy_eV": {"r²SCAN": 1.32, "PBEsol": 1.48, "RPBE": 1.29}, "binding_to_the_vacancy_eV": {"r²SCAN": 0.02, "PBEsol": -0.09, "RPBE": 0.0}, "activation_over_the_host's_own_atom_eV": {"r²SCAN": -0.76, "PBEsol": -0.65, "RPBE": -0.66}, "barrier_of_the_host's_own_atom_eV": {"r²SCAN": 1.16, "PBEsol": 1.21, "RPBE": 1.05}, "vacancy's_formation_energy_with_no_guest_eV": {"r²SCAN": 2.35, "PBEsol": 2.69, "RPBE": 1.91}, "log10_of_the_hop's_rate_per_s": {"100 °C": {"r²SCAN": 7.3, "PBEsol": 6.6, "RPBE": 7.6, "spread": 1.0}, "400 °C": {"r²SCAN": 10.0, "PBEsol": 9.7, "RPBE": 10.2, "spread": 0.5}}, "host_settled_by_eV": {"r²SCAN": 0.24}, "in_r²SCAN": {"with_no_vacancy": {"distance_from_the_site_Å": 0.2, "neighbours": {"N": {"count": 4, "shortest_Å": 2.04, "mean_Å": 2.12}, "Ti": {"count": 9, "shortest_Å": 2.81, "mean_Å": 3.09}}, "charge_e": 1.69, "volume_Å³": 5.3, "moment_μB": 0.0}, "at_the_start": {"neighbours": {"N": {"count": 4, "shortest_Å": 1.99, "mean_Å": 2.06}, "Ti": {"count": 8, "shortest_Å": 2.75, "mean_Å": 3.1}}, "charge_e": 1.69, "volume_Å³": 5.2, "moment_μB": 0.0, "cell's_moment_μB": 0.7, "atoms_near": "N -0.67 1.86 0.20; N -0.55 -1.20 -1.51; N 1.84 0.18 -0.81; N -0.47 -0.36 2.14; Ti -1.04 1.48 2.07; Ti 1.45 -1.38 -2.07; Ti -0.80 -2.23 1.97; Ti 0.89 2.94 0.56; Ti 3.06 0.54 0.65; Ti -2.76 -1.39 -0.88; Ti -0.53 -3.05 -0.87; Ti 1.85 1.48 -2.38; N 2.46 0.03 2.37; N -2.07 -2.82 0.33"}, "at_the_top": {"neighbours": {"N": {"count": 3, "shortest_Å": 1.9, "mean_Å": 1.95}, "Ti": {"count": 8, "shortest_Å": 2.86, "mean_Å": 3.21}}, "charge_e": 1.7, "volume_Å³": 5.5, "moment_μB": 0.0, "cell's_moment_μB": 1.0, "atoms_near": "N -0.91 -1.50 -0.73; N -0.59 1.61 0.90; N 2.00 -0.25 -0.20; N 0.34 1.00 -2.63; Ti 2.00 1.15 -1.69; Ti -0.96 1.15 2.74; N -0.43 -0.64 3.04; Ti 0.96 2.69 1.30; Ti 2.12 -1.84 -1.49; Ti -0.44 -3.26 -0.11; Ti -2.79 -1.77 -0.11; Ti 3.08 0.22 1.39; Ti -1.16 -1.86 -2.63; Ti -0.43 2.79 -2.02; N 1.41 3.08 -0.79; N -2.38 -0.21 -2.53"}, "moving_most_across_the_top": "the guest", "at_the_end": {"neighbours": {"N": {"count": 4, "shortest_Å": 2.02, "mean_Å": 2.12}, "Ti": {"count": 8, "shortest_Å": 2.82, "mean_Å": 3.1}}, "charge_e": 1.69, "volume_Å³": 5.1, "moment_μB": 0.0}, "jump_Å": 2.1, "neighbours_left_behind": 7, "other_atoms_that_moved_over_1_Å": [], "band": [[0.0, 0.0], [0.1, 0.16], [0.1, 0.27], [0.3, 0.33], [0.8, 0.45], [1.2, 0.38], [1.4, 0.39], [1.5, 0.14], [1.9, -0.15], [2.1, -0.26]], "moved_with_spin": false, "rise_in_the_cell's_pressure_from_start_to_top_GPa": 0.19, "estimated_change_at_a_relaxed_volume_eV": {"barrier": -0.01}}}], "run_times": ["r²SCAN relaxations and elastic bands in our DFT code, for a hop into a vacancy, 4 runs (119 atoms): 20 to 43 s each on one H200.", "searches for lower electronic states, and single points in r²SCAN, PBEsol and RPBE, in our DFT code, 6 runs (119 to 120 atoms): 33 to 145 s each on one H200.", "a search for paths on the learned potential PET-MAD-S 1.6, 4 runs (119 atoms): 347 to 404 s each on 4 vCPUs (AMD EPYC).", "r²SCAN relaxations and elastic bands in our DFT code, for a hop into a vacancy, 4 runs (119 atoms): 241 to 933 s each on 16 vCPUs (AMD EPYC, Intel Xeon).", "searches for lower electronic states, and single points in r²SCAN, PBEsol and RPBE, in our DFT code, 8 runs (119 to 120 atoms): 870 to 10,667 s each on 16 vCPUs (AMD EPYC, AMD EPYC 9755, Intel Xeon, Intel Xeon 6975P-C).", "r²SCAN relaxations in our DFT code, of a guest on the host's site, 4 runs (120 atoms): 78 to 139 s each on 8 vCPUs (AMD EPYC).", "searches for lower electronic states, and single points in r²SCAN, PBEsol and RPBE, in our DFT code (119 atoms): 175 s on one H100.", "r²SCAN relaxation of an element's crystal in our DFT code, 2 runs (2 atoms): 7 to 12 s each on 8 vCPUs (AMD EPYC).", "PBEsol relaxation of an element's crystal in our DFT code, 2 runs (2 atoms): 6 to 8 s each on 8 vCPUs (AMD EPYC).", "RPBE relaxation of an element's crystal in our DFT code, 2 runs (2 atoms): 7 to 8 s each on 8 vCPUs (AMD EPYC)."]}